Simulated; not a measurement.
{"formula": "Cs2Mg2W3O12", "space_group": "P2_13", "property": "orbital make-up of the electronic states", "method": {"name": "r²SCAN, with Löwdin's projections of the states", "program": "our DFT code", "known_error": "In our tests on 61 crystals, our DFT code and VASP agreed within 0.05 eV on a centre and 1 point on a share nine times in ten, but another choice of orbitals often changes a share by 10 to 60% of itself, and typically moves a centre by 0.1 eV, or by 0.3 for an early metal's d and 0.7 for a metal's p."}, "notes": ["Our DFT code projects the states on free atoms' orbitals, made orthogonal by Löwdin's method, and our own script averages over energy, so counts and shares are approximate.", "A shell's centre is the mean energy of the middle 80% of its filled states, over all its element's atoms, and its marks are the means around their 10% and 90% points. Its count includes its share of the bonds, so a formally empty shell has one too.", "What a shell has below the lowest energy that is counted, as in the 2s bands of N, O and F, is left out, so its count can be short.", "Energies are from the valence-band top, and states are counted down to −12 eV, or −17 for Cs 5p. A shell may have gaps between its marks, so its centre is a mean and needn't be a level. Weight in a distant band can pull a mark far out, and the centre too.", "The shares of the highest filled and the lowest empty state are means over any states that are degenerate with them. Those within 0.3 eV can differ, since a flatter band nearby can outweigh that state.", "The rest of the states lies in shells that aren't named, such as most elements' outer s, or in no orbital, as between the atoms. At the lowest empty state it is so large that the named shells are a poor description. Most metals' empty p shells aren't projected on, so their neighbours' counts and shares take in part of that weight.", "The empty d shell of Cs isn't projected on, so the other atoms' shares take in part of that weight.", "These states are calculated without spin–orbit coupling, which would split Cs 5p and W 5d.", "The remaining notes are on the crystal's structure and ground state.", "In a wide-gap oxide of Ti, V, Nb, Ta, Mo or W, the gap in r²SCAN is typically 0 to 15% below the measured edge of absorption, by our tests."], "structure": {"cell": {"a": 10.913}, "sites": [["Cs", "4a", 0.0719, 0.0719, 0.0719], ["Cs", "4a", 0.2925, 0.2925, 0.2925], ["Mg", "4a", 0.5872, 0.5872, 0.5872], ["Mg", "4a", 0.8634, 0.8634, 0.8634], ["W", "12b", 0.0516, 0.7238, 0.1265], ["O", "12b", -0.0006, 0.0708, 0.3547], ["O", "12b", 0.0136, 0.9627, 0.8005], ["O", "12b", 0.0281, 0.8028, 0.2671], ["O", "12b", 0.0794, 0.2078, 0.7311]], "relaxed_in": "r²SCAN", "starting_structure": "a measured one from the Crystallography Open Database"}, "values": {"filled_shells": {"Cs 5p": {"electrons_per_atom": 6.0, "centre_eV": -6.05, "lower_mark_eV": -6.4, "upper_mark_eV": -5.2}, "W 5d": {"electrons_per_atom": 3.2, "centre_eV": -3.28, "lower_mark_eV": -4.1, "upper_mark_eV": -2.6}, "O 2p": {"electrons_per_atom": 4.9, "centre_eV": -1.76, "lower_mark_eV": -3.7, "upper_mark_eV": -0.2}}, "shares_within_0.3_eV_of_the_valence_band_top_percent": {"O 2p": 98, "the rest": 2}, "shares_within_0.3_eV_of_the_conduction_band_bottom_percent": {"W 5d": 56, "O 2p": 33, "the rest": 11}, "shares_of_the_highest_filled_state_percent": {"O 2p": 99, "the rest": 1}, "shares_of_the_lowest_empty_state_percent": {"W 5d": 32, "O 2p": 18, "the rest": 50}}, "ground_state": {"method": "r²SCAN", "program": "our DFT code", "energy_above_hull_meV_per_atom": 0, "magnetic_order": "none"}, "notes_on_the_results": {"notes": ["The highest energy at which Cs 5p holds most of the states is −5.83 eV, and the next band begins 1.30 eV above that."]}, "run_times": {"this_property": ["Our DFT code, r²SCAN single point with density of states (76 atoms, 3×3×3 k-mesh, 5×5×5 k-mesh for the density of states): 4.7 min on 16 vCPUs (Intel Xeon)."]}}